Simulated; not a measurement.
{"formula": "Na2LiHgBr5", "space_group": "Cmc2_1", "property": "Bader charges", "method": {"name": "r²SCAN+rVV10, with Bader's analysis of the density", "program": "our DFT code", "known_error": "In our tests on over 100 crystals, our DFT code's and VASP's mean charges of an element differed by 0.01 e in the median, and by about 0.3 e at most, in perchlorates, where our DFT code's match a calculation with all the electrons."}, "notes": ["Sites are numbered by element in the order of the structure's list, and are given only where an element's atoms differ by 0.05 e or more.", "A Bader charge is not an oxidation state: in a salt it's usually smaller, and in an alloy it also counts how the atoms share the space.", "Our own script averages the atoms' charges, and gives any maximum of the density on a bond between two like atoms of a non-metal or metalloid to those atoms.", "The values leave out spin–orbit coupling.", "The remaining notes are on the crystal's structure and ground state.", "The gap of a halide in r²SCAN+rVV10 is typically 25 to 35% too narrow, by our tests."], "caution": "The crystal's structure or ground state is in some doubt; see the notes after the results.", "structure": {"cell": {"a": 4.099, "b": 17.159, "c": 13.619}, "sites": [["Na", "4a", 0, 0.0881, 0], ["Na", "4a", 0, 0.1249, 0.3421], ["Li", "4a", 0, 0.4383, 0.2289], ["Hg", "4a", 0, 0.2207, 0.6262], ["Br", "4a", 0, 0.06, 0.6231], ["Br", "4a", 0, 0.2695, 0.9811], ["Br", "4a", 0, 0.2925, 0.273], ["Br", "4a", 0, 0.377, 0.6561], ["Br", "4a", 0, 0.502, 0.3903]], "relaxed_in": "r²SCAN+rVV10", "starting_structure": "a calculated one from the Alexandria database"}, "values": {"mean_charges_e": {"Na": 0.89, "Li": 0.89, "Hg": 0.76, "Br": -0.69}, "charges_of_unlike_sites_e": {"Br1": -0.7, "Br2": -0.58, "Br3": -0.61, "Br4": -0.67, "Br5": -0.88}, "mean_basin_volumes_Å3": {"Na": 10.6, "Li": 3.7, "Hg": 20.9, "Br": 38.7}}, "ground_state": {"method": "r²SCAN+rVV10", "program": "our DFT code", "energy_above_hull_meV_per_atom": 46, "magnetic_order": "none"}, "notes_on_the_results": {"notes": ["The remaining notes are on the crystal's structure and ground state.", "The crystal's relaxation moved far from the starting structure."]}, "run_times": {"this_property": ["Our DFT code, r²SCAN+rVV10 single point with Bader charges (18 atoms, 96 k-points): 17 s on 16 vCPUs (Intel Xeon)."]}}